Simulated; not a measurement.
{"formula": "Na3Ba2NpSe6", "space_group": "C2/m", "property": "magnetic ground state among collinear orders", "method": {"name": "r²SCAN+rVV10", "program": "dft", "known_error": "On compounds of Ce, Yb and the actinides in our tests, it told rightly whether a magnet has a net moment or is an antiferromagnet in 29 of 41, and gave moments to 30 of 43 that have no magnetic order."}, "notes": ["The moments are spins alone, and a site's is that within a sphere whose radius is about 0.4 of its atom's shortest bond.", "A label such as Se1 counts that element's sites, in the structure's order.", "The values with spin–orbit coupling rest on a further run, with no atom moved and the spins started along c. All the others leave it out. A small change in an actinide's spin doesn't show that the coupling matters little.", "A partly filled 5f shell has several states in r²SCAN, and a calculation can end in one that is up to 0.1 eV per atom above the lowest, with another gap and another ranking of the magnetic orders.", "The moments on neptunium are the spins alone, without the orbital moment, which opposes the spin and is usually as large or larger. The real moments on neptunium, and their order, may be quite different, or they may vanish.", "r²SCAN puts the filled 5f levels of neptunium too high and the empty ones too low, so the real gap may be much wider than r²SCAN's."], "caution": "Some of these results are doubtful; see the notes after them.", "values": {"magnetic_order": "antiferromagnetic", "kind_of_order_is_decided_in_this_method": true, "net_moment_μB_per_formula_unit": 0.0, "site_moments_μB": {"Np": [2.66, -2.66], "Se1": [0.11, -0.11], "Se2": [0.08, -0.08]}, "with_spin_orbit": {"sizes_of_spin_moments_μB": {"Np": 2.43}}, "without_it_on_the_same_k_points": {"sizes_of_spin_moments_μB": {"Np": 2.66}}, "list_of_orders": [{"order": "the ground state's order (spins opposed in all of the Np–Np pairs at 7.18 Å and all at 7.78 Å)", "energy_meV_per_magnetic_atom": -5.4}, {"order": "spins opposed in none of the Np–Np pairs at 7.18 Å and all at 7.78 Å", "energy_meV_per_magnetic_atom": -3.7}, {"order": "parallel spins", "energy_meV_per_magnetic_atom": 0}, {"order": "spins opposed in none of the Np–Np pairs at 7.18 Å and half at 7.78 Å", "energy_meV_per_magnetic_atom": 7.5}]}, "structure": {"cell": {"a": 7.811, "b": 13.457, "c": 7.185, "beta": 111.31}, "sites": [["Na", "2a", 0, 0, 0], ["Na", "4g", 0, 0.3362, 0], ["Ba", "4h", 0, 0.1685, 0.5], ["Np", "2d", 0, 0.5, 0.5], ["Se", "4i", 0.2883, 0, 0.732], ["Se", "8j", 0.2303, 0.3543, 0.7495]], "relaxed_in": "r²SCAN+rVV10", "starting_structure": "a calculated one from the Alexandria database"}, "ground_state": {"method": "r²SCAN+rVV10", "program": "dft", "energy_above_hull_meV_per_atom": 70}, "notes_on_the_results": {"notes": ["By their coarse meshes of k-points, the list's energies can be several meV off.", "Spins are opposed in all of the Np–Np pairs at 7.18 Å and in all at 7.78 Å. With its spins parallel, the net moment is 2.00 μB per formula unit, which counts the spin outside the spheres too.", "This is the lowest state found from seven collinear starts. The list's distances and energies, per Np, are from rougher runs with fewer k-points, on the structure relaxed from parallel spins. With the full k-points, and relaxed only where that promised a gain, this state lies 5.6 meV per Np below parallel spins. Relaxing this order promised next to no gain, so its structure is the one to which the parallel start relaxed. The list leaves out further states, from +8.5 up."]}}